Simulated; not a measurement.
{"formula": "KCaCd2F8", "space_group": "Pmmm", "property": "magnetic ground state among collinear orders", "method": {"name": "r²SCAN", "program": "dft", "known_error": "On insulators without a U in our tests, it told rightly whether a magnet has a net moment or is an antiferromagnet in 124 of 135, missed measured ordered moments by 0.4 μB on average, and gave an order to 9 of 22 that really have none. Its competing phases and elements may have used any of our builds. Put on one zero, their energies agreed within 0.13 meV per atom in nine of ten, but about one magnetic run in fifty ended in another state."}, "notes": ["The moments are spins alone, and a site's is that within a sphere whose radius is about 0.4 of its atom's shortest bond.", "A label such as F1 counts that element's sites, in the structure's order.", "Where the moments lie on non-metals, the gap in r²SCAN can be far narrower than a hybrid functional's."], "caution": "Some of these results are doubtful; see the notes after them.", "structure": {"cell": {"a": 3.718, "b": 5.562, "c": 8.33}, "sites": [["K", "1a", 0, 0, 0], ["Ca", "1c", 0, 0, 0.5], ["Cd", "2t", 0.5, 0.5, 0.2769], ["F", "2o", 0.5, 0.328, 0], ["F", "2p", 0.5, 0.2495, 0.5], ["F", "4u", 0, 0.2574, 0.2678]], "relaxed_in": "r²SCAN", "starting_structure": "a calculated one from the Alexandria database"}, "values": {"magnetic_order": "ferromagnetic", "kind_of_order_is_decided_in_this_method": false, "net_moment_μB_per_formula_unit": 1.0, "magnetisation_T": 0.068, "site_moments_μB": {"F1": 0.48}, "list_of_orders": [{"order": "spins opposed in none of the F1–F1 pairs at 3.65 Å, all at 3.72 Å and none at 8.33 Å", "energy_meV_per_magnetic_atom": -0.3}, {"order": "spins opposed in none of the F1–F1 pairs at 3.65 Å, all at 3.72 Å and all at 8.33 Å", "energy_meV_per_magnetic_atom": -0.3}, {"order": "spins opposed in all of the F1–F1 pairs at 3.65 Å, none at 3.72 Å and all at 8.33 Å", "energy_meV_per_magnetic_atom": -0.3}, {"order": "spins opposed in all of the F1–F1 pairs at 3.65 Å, none at 3.72 Å and none at 8.33 Å", "energy_meV_per_magnetic_atom": -0.3}, {"order": "parallel spins", "energy_meV_per_magnetic_atom": 0}]}, "ground_state": {"method": "r²SCAN", "program": "dft", "energy_above_hull_meV_per_atom": 50}, "notes_on_the_results": {"notes": ["By their coarse meshes of k-points, the list's energies can be several meV off.", "The lowest orders that were compared lie within 1 meV per magnetic atom of each other, so in this method the crystal would order only below about 10 K, if at all, unless other pairs of spins couple more strongly.", "The magnetic order is undecided, since the lowest states are too close to rank with confidence. One of them has opposed spins and no net moment, and the values are for another.", "No state is clearly lower than this one, of those found from 17 collinear starts. The list's distances and energies, per magnetic atom, are from rougher runs with fewer k-points, on the structure relaxed from parallel spins. With the full k-points, and relaxed only where that promised a gain, the best other state lies 0.3 meV per magnetic atom lower. That is so slight that parallel spins are shown by convention. The gap depends on the order: in r²SCAN and on the same k-points, another state, with opposed spins and no net moment, has a gap that is 0.17 eV wider. The list leaves out further states, from −0.2 up. The atoms that count as magnetic here are 1/4 of the F."]}}